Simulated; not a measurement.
{"formula": "Al2SbP", "space_group": "I-42d", "property": "large polarons", "method": {"name": "r²SCAN+rVV10, by Fröhlich's model and Feynman's solution of it, from the band masses, the Born charges and the vibrations at Γ, with the response to a field in r²SCAN", "program": "dft", "known_error": "In our tests on six simple semiconductors and halides, the electrons' coupling lay within 20% of the value that follows from measurements in five (listed by Devreese, arXiv:cond-mat/0004497) and was half of it in CuCl (whose measured phonon we took from memory), and holes, edges of d or f bands and compounds of Pb, Bi or Po weren't tested."}, "notes": ["Spin–orbit coupling is left out. Where an edge is made of the levels of Sb, other than s levels, it can change that carrier's mass severalfold, and the other values change with the mass.", "Masses are in electron masses, at the polar phonons' energy from each band edge, and α is the Fröhlich coupling. The model leaves out short-range forces, which can trap a carrier whatever its α.", "Here k is in the reciprocal vectors of the cell that is given.", "The remaining notes are on the crystal's structure and ground state.", "The gap in r²SCAN+rVV10 is typically 20 to 30% too narrow, by our tests."], "caution": "Some of these results are doubtful; see the notes after them.", "structure": {"cell": {"a": 5.814, "c": 11.541}, "sites": [["Al", "8d", 0.2879, 0.25, 0.125], ["Sb", "4a", 0, 0, 0], ["P", "4b", 0, 0, 0.5]], "relaxed_in": "r²SCAN+rVV10", "starting_structure": "a calculated one from the Alexandria database"}, "values": {"electron_frohlich_coupling": null, "electron_polaron_binding_meV": null, "electron_polaron_mass_m_e": null, "hole_frohlich_coupling": 0.234, "hole_polaron_binding_meV": 12, "hole_polaron_mass_m_e": 0.6, "mean_longitudinal_polar_phonon_meV": 52}, "ground_state": {"method": "r²SCAN+rVV10", "program": "dft", "energy_above_hull_meV_per_atom": 36, "magnetic_order": "none"}, "notes_on_the_results": {"notes": ["ε∞ is 9.05 and ε₀ is 10.9, and 1/ε∞ − 1/ε₀, as a mean over directions, is 0.0185. The longitudinal polar modes that screen most lie between 40 and 56 meV.", "Electrons, at Γ: the conductivity mass is 0.34, and α uses ⟨√m⟩² = 0.37. Summed over the polar modes, α is 0.18, and with a mean phonon of 52 meV the length √(ħ/2mω) is 14.0 Å. The polaron is bound by 9.6 meV, and its mass is 0.35. With the band's anisotropy, the coupling adds to the polaron's mass, to first order, as α = 0.21 would in a round band. By direction and band, the masses run from about 0.24 to 1.3 or more, so one mass stands for them only roughly. None of these numbers for the electrons counts as a value, since in r²SCAN+rVV10 another valley at a point near k = (0, 0, 0.96), or a flat stretch of the band, lies within 0.05 eV of their edge, and the model leaves that out.", "Holes, at Γ: the conductivity mass is 0.58, and α uses ⟨√m⟩² = 0.60. Summed over the polar modes, α is 0.23, and with a mean phonon of 52 meV the length √(ħ/2mω) is 11.0 Å. The polaron is bound by 12.2 meV, and its mass is 0.60. By direction and band, the masses run from about 0.17 to 1.3 or more, so one mass stands for them only roughly.", "Each band within 0.12 eV of an edge is calculated out to 0.4 Å⁻¹ from it, and interpolated smoothly between the calculated directions. The conductivity mass is from the carriers' mean squared speed in those bands, by Boltzmann's weights. Their kT is set to two fifths of the phonons' energy, so that a parabolic band's current would be carried at that energy.", "For the coupling and the range of masses, a band is taken as a parabola in each direction, which understates α and the polaron's mass where it flattens further out. Where it doesn't reach the phonons' energy, the parabola is fitted where it comes nearest to that, and is rough. In the coupling, a split-off band counts by its Boltzmann factor at 300 K, or is left out if it's over 0.04 eV away and flat in some direction. A polaron's mass is the conductivity mass times the factor that Feynman's whole solution gives for the ellipsoid that best fits its band.", "With so narrow a calculated gap, ε∞ and a light band's mass can be far off, and the polarons' values with them."]}, "run_times": {"this_property": ["r²SCAN+rVV10 finite-difference Γ-point phonons with their ground state (8 atoms, 147 k-points): 46 s on 16 vCPUs (AMD EPYC).", "r²SCAN DFPT permittivity and Born charges with their ground state (8 atoms, 147 k-points, further k-points of its own for the field's response): 18 s on 16 vCPUs (AMD EPYC).", "r²SCAN+rVV10 single point with band energies, 5 runs (8 atoms, 75 k-points): from 9 s (bands at 10 k-points) to 25 s (bands at 169 k-points) on 4 vCPUs, summing to 69 s.", "Together these used 22 vCPU-minutes."]}}